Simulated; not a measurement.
{"formula": "ZrCl4", "space_group": "Pca2_1", "property": "electric field gradients and quadrupole couplings", "method": {"name": "r²SCAN+rVV10", "program": "dft", "known_error": "In our tests on 74 crystals, 83 quadrupole couplings of various elements lay typically 10% from the measured ones, and within 25% four times in five, though small ones can be far off."}, "notes": ["The gradients are for atoms at rest. Vzz is the tensor's principal value of largest size. A coupling is the size of eQVzz/h, for the isotope's tabulated quadrupole moment Q (Stone, IAEA, INDC(NDS)-0833, 2021). A site's number counts its element's sites in the structure's order.", "The remaining notes are on the crystal's structure and ground state.", "The gap of a halide in r²SCAN+rVV10 is typically 25 to 35% too narrow, by our tests."], "structure": {"cell": {"a": 6.217, "b": 7.328, "c": 11.905}, "sites": [["Zr", "4a", 0.0782, 0.1671, 0], ["Cl", "4a", 0.0751, 0.6332, 0.3711], ["Cl", "4a", 0.0915, 0.111, 0.3852], ["Cl", "4a", 0.226, 0.3711, 0.128], ["Cl", "4a", 0.2494, 0.8918, 0.6164]], "relaxed_in": "r²SCAN+rVV10", "starting_structure": "a calculated one from the Open Quantum Materials Database"}, "values": {"sites": {"Zr": {"Vzz_1e21_V_per_m2": -3.51, "asymmetry": 0.33, "isotope": "91Zr", "quadrupole_coupling_size_MHz": 15.0, "highest_NQR_line_MHz": 4.4}, "Cl1": {"Vzz_1e21_V_per_m2": 3.61, "asymmetry": 0.6, "Vzz_axis": "towards a neighbouring Zr", "isotope": "35Cl", "quadrupole_coupling_size_MHz": 7.12, "highest_NQR_line_MHz": 3.77}, "Cl2": {"Vzz_1e21_V_per_m2": -6.9, "asymmetry": 0.51, "Vzz_axis": "at 87° to its shortest bond (to Zr)", "isotope": "35Cl", "quadrupole_coupling_size_MHz": 13.6, "highest_NQR_line_MHz": 7.11}, "Cl3": {"Vzz_1e21_V_per_m2": 3.57, "asymmetry": 0.58, "Vzz_axis": "towards a neighbouring Zr", "isotope": "35Cl", "quadrupole_coupling_size_MHz": 7.05, "highest_NQR_line_MHz": 3.72}, "Cl4": {"Vzz_1e21_V_per_m2": -6.88, "asymmetry": 0.51, "Vzz_axis": "at 87° to its shortest bond (to Zr)", "isotope": "35Cl", "quadrupole_coupling_size_MHz": 13.6, "highest_NQR_line_MHz": 7.08}}}, "ground_state": {"method": "r²SCAN+rVV10", "program": "dft", "energy_above_hull_meV_per_atom": 0, "magnetic_order": "none"}, "notes_on_the_results": {"notes": ["By Löwdin's projections, Cl1's p orbital along the axis of Vzz holds 1.71 electrons, and the two across it 1.81 each on average; Cl2's p orbital along the axis of Vzz holds 1.87 electrons, and the two across it 1.76 each on average; Cl4's p orbital along the axis of Vzz holds 1.87 electrons, and the two across it 1.76 each on average. These counts move charge from anions to cations, so they compare only between sites with like neighbours, and to about 0.03 electron. In our tests an imbalance of under 0.2 electron followed the gradient poorly."]}, "run_times": {"this_property": ["r²SCAN+rVV10 single point with electric field gradients (20 atoms, 90 k-points): 18 s on 16 vCPUs (AMD EPYC).", "r²SCAN+rVV10 single point (20 atoms, 90 k-points): 21 s on 16 vCPUs (AMD EPYC).", "Together these used 10 vCPU-minutes."]}}